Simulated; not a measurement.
{"formula": "K2YPaSe4", "space_group": "P2/m", "property": "orbital make-up of the electronic states", "method": {"name": "r²SCAN+rVV10, with Löwdin's projections of the states", "program": "our DFT code", "known_error": "In our tests on 61 crystals, our DFT code and VASP agreed within 0.05 eV on a centre and 1 point on a share nine times in ten, but another choice of orbitals often changes a share by 10 to 60% of itself, and typically moves a centre by 0.1 eV, or by 0.3 for an early metal's d and 0.7 for a metal's p."}, "notes": ["Our DFT code projects the states on free atoms' orbitals, made orthogonal by Löwdin's method, and our own script averages over energy, so counts and shares are approximate.", "A shell's centre is the mean energy of the middle 80% of its filled states, over all its element's atoms, and its marks are the means around their 10% and 90% points. Its count includes its share of the bonds, so a formally empty shell has one too.", "Energies are from the Fermi level, and states are counted down to −12 eV, or −17 for K 3p, Y 4d, Pa 6d and Se 4p. A shell may have gaps between its marks, so its centre is a mean and needn't be a level. Weight in a distant band can pull a mark far out, and the centre too.", "In reality the 5f states of Pa are much changed by spin–orbit coupling and by correlation, which are left out, so their figures are only a rough guide.", "Densities of states are of both spins, and are converged to about 5%, except beside narrow peaks and in dips. Those at the Fermi level are averaged over about 0.1 eV, so beside a steep edge they take in its tail.", "The empty d shell of K isn't projected on, though those of Ca, Sr and Ba are. So the other atoms' figures take in part of that weight, and can read up to about a fifth higher than they would beside one of those three.", "The rest of the states lies in shells that aren't named, such as most elements' outer s, or in no orbital, as between the atoms. Most metals' empty p shells aren't projected on, so their neighbours' counts and shares take in part of that weight.", "The d shells of Y and Pa are wide enough to take in part of the neighbours' states, so their weight in the filled states and at the Fermi level can be too high.", "These states are calculated without spin–orbit coupling, which would split Se 4p.", "The remaining notes are on the crystal's structure and ground state.", "Few compounds of Pa have been made, so a missing competing phase is likelier than usual.", "A partly filled 5f shell has several states in r²SCAN, and a calculation can end in one that is up to 0.1 eV per atom above the lowest, with another gap and another ranking of the magnetic orders.", "r²SCAN puts the filled 5f levels of protactinium too high and the empty ones too low, which can close a gap.", "r²SCAN+rVV10 can give a metal moments that are too large, or that the real one lacks, and can choose the wrong order."], "caution": "The crystal's structure or ground state is in some doubt; see the notes after the results.", "structure": {"cell": {"a": 7.319, "b": 4.162, "c": 7.976, "beta": 107.39}, "sites": [["K", "1a", 0, 0, 0], ["K", "1e", 0.5, 0.5, 0], ["Y", "1f", 0, 0.5, 0.5], ["Pa", "1g", 0.5, 0, 0.5], ["Se", "2m", 0.2335, 0, 0.7103], ["Se", "2n", 0.2564, 0.5, 0.286]], "relaxed_in": "r²SCAN+rVV10", "starting_structure": "a calculated one from the Alexandria database"}, "values": {"filled_shells": {"K 3p": {"electrons_per_atom": 6.0, "centre_eV": -15.39, "lower_mark_eV": -15.6, "upper_mark_eV": -15.1}, "Y 4d": {"electrons_per_atom": 1.8, "centre_eV": null, "lower_mark_eV": null, "upper_mark_eV": -2.3}, "Pa 6d": {"electrons_per_atom": 2.4, "centre_eV": null, "lower_mark_eV": null, "upper_mark_eV": -1.0}, "Pa 5f": {"electrons_per_atom": 1.9, "centre_eV": -0.86, "lower_mark_eV": -3.5, "upper_mark_eV": -0.1}, "Se 4p": {"electrons_per_atom": 4.8, "centre_eV": -3.89, "lower_mark_eV": -5.0, "upper_mark_eV": -3.0}}, "states_at_the_fermi_level_per_eV_per_atom": 0.39, "mean_states_per_eV_per_atom_in_ranges_from_the_fermi_level": {"−1.5 to 0 eV": 0.16, "−0.3 to 0 eV": 0.66, "0 to 0.3 eV": 0.23, "0 to 1.5 eV": 0.85}, "shares_at_the_fermi_level_percent": {"Pa 5f": 61, "Pa 6d": 20, "Y 4d": 10, "Se 4p": 4, "the rest": 6}, "states_at_the_fermi_level_per_eV_per_atom_of_its_element": {"Y 4d": 0.31, "Pa 6d": 0.62, "Pa 5f": 1.9, "Se 4p": 0.033}}, "ground_state": {"method": "r²SCAN+rVV10", "program": "our DFT code", "energy_above_hull_meV_per_atom": 32, "magnetic_order": "antiferromagnetic"}, "notes_on_the_results": {"notes": ["Part of Y 4d lies far down, among the s bands, which pull its lower mark down to −11.9 eV, and can pull its centre too, which comes out at −4.64 eV, so neither is given as a value.", "Part of Pa 6d lies far down, among the s bands, which pull its lower mark down to −13.3 eV, and can pull its centre too, which comes out at −4.90 eV, so neither is given as a value.", "Within 1.5 eV of the Fermi level the density of states, per eV and atom and averaged over about 0.1 eV, is highest (1.93) at the upper end of that range. Unaveraged, it is under 0.002, as in a gap or a very light band, from about −2.56 to −0.41 eV.", "The remaining notes are on the crystal's structure and ground state.", "The ground state's moments on protactinium are the spins alone, without the orbital moments that spin–orbit coupling brings. The real moments on protactinium, and their order, may be quite different, or they may vanish."]}, "run_times": {"this_property": ["Our DFT code, r²SCAN+rVV10 single point with density of states (16 atoms, 135 k-points, 720-point k-mesh for the density of states, spin-polarised): 2.6 min on 16 vCPUs (AMD EPYC)."]}}